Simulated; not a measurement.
{"property": "core-level binding energies and their shifts (XPS)", "surface": "bare Ru(0001)", "species": "What this step leaves on the surface.", "step": "Further dissociation, on bare Ru(0001): first CoCp(CO)₂ dissociates at its bond to CO; and in this step the fragment gives CO to the face", "equation": "Co(C₅H₅)(CO)* → Co(C₅H₅)* + CO*", "notation": "A star marks what is bound to the surface. Cp is cyclopentadienyl and CO is carbonyl.", "molecules": ["CoCp(CO)₂, dicarbonyl(cyclopentadienyl)cobalt"], "structure_from": "r²SCAN+rVV10 in our DFT code relaxed it, after a search with a learned potential. In that functional the step's energy is +0.05 eV, where a negative one is downhill. That doesn't show that the step occurs, and the product may have lower forms.", "series": ["Core levels after a step on several surfaces: first CoCp(CO)₂ dissociates at its bond to CO; and in this step the fragment gives CO to the face, changing the surface", "Core levels after a step on bare Ru(0001): CoCp(CO)₂ loses one CO after another, the first as it arrives from the gas, changing the number of ligands already lost"], "slab": "The slab was cut from the bulk crystal, with 4 atomic layers. The lowest 2 are held at the bulk's places. Here its cell has 64 Ru, Co, 7 C, 5 H and 2 O in all, on 1.01 nm², which makes 0.99 of the added species per nm².", "definition": "A binding energy is the energy that takes one electron out of that atom's core shell, with the other electrons relaxed and the nuclei held, as in the main line of an X-ray photoelectron spectrum (XPS). It counts from the Fermi level. For a shift from a gas, the clean face's work function is added. A shift is this line less the other, so that a positive one is a higher binding energy. Its initial-state part is the change in the depth of the shell's Kohn–Sham level without a hole, and its final-state part is the rest, which is negative where the hole is better screened. Satellites, multiplets and vibrations are left out.", "method": "Plane-wave PAW DFT in VASP 6.6.1, in r²SCAN, RPBE and PBEsol, all on that one structure, with a cutoff of 450 eV, real-space projectors, Gaussian smearing of 0.15 eV, a shifted 3×3 mesh, and the Coulomb kernel cut off across the vacuum. The PAW files are Ru, Co, C, H and O. Each energy is the difference of two self-consistent total energies, with and without the hole (ΔSCF). The hole is spherical and has no spin, and the rest of the core is frozen. The runs are spin-polarised, with a free moment. The electron goes to the Fermi level. Our own classical correction, for a charge and its mirror image with the calculated dipole, takes out the repulsion of the hole's periodic images. Where a run lost the species' moment, it was started again with a moment held at first and then freed, and the lower state is used, unless that start failed or strongly magnetised the slab. Charges are Bader's, from critic2, and count the hole's own. They're only a rough guide to a shift, since a hole makes its atom's basin swell, and the border between two atoms of one element moves easily. So a species' gain of Bader electrons overstates what the hole draws from the slab, most of all where its atom is bonded to the surface. A bond here is a distance within about 0.4 Å of the sum of two covalent radii.", "scale": "The calculation gives only differences, so each functional is made to match one measured line of each element, which no shift depends on: Co 2p3/2 at 778.06 eV from the Fermi level in CoTe₂ (as given by Shelke et al., 2025); C 1s at 290.84 eV in CH4 gas (as given by Wang and Chong, 2025); O 1s at 539.9 eV in H2O gas (as given by Ozaki et al., 2016); Ru 3d5/2 at 280 eV from the Fermi level in ruthenium (as given by the X-Ray Data Booklet).", "known_errors": "Our lab check was on faces of metals, clean and with atoms or small molecules. r²SCAN missed 19 measured shifts of the substrate's own top atoms by 0.07 eV on average, or 20% of their mean size (RPBE by 0.06 eV and PBEsol by 0.06 eV), and by 0.1 at most, and had the right sign in 15 of the 15 of 0.2 eV or more. It missed 34 binding energies by 0.20 eV on average, or 0.05% (RPBE by 0.26 eV and PBEsol by 0.27 eV), and by 0.7 at most. In a change of those from one species or surface to another it missed by 0.29 eV, or 23% of the changes' mean size. That met our own marks. It had no case like this one, with such a species on this sort of substrate, so these values' errors may be larger. A transition metal's own line in a compound is less sure: r²SCAN missed 6 measured shifts of Ti, Cr, Fe and Co between gases by 0.45 eV on average, or 18% (HSE06 by 0.30 eV). The scale of Co is set in a metallic crystal, and carries over to other materials less well. On such scales r²SCAN's binding energies of gases were off from measurements by -0.1 to +0.1 eV for Sn, -1.2 to -0.3 eV for Ti, -1.1 to -0.3 eV for Cr, +0.3 to +0.4 eV for Fe and +0.2 to +0.9 eV for Co (at most 0.3%), and no other element was tested. A distance between such a line and another element's has that error too, and shifts between like compounds should be surer. On the molecules by which we chose the PAW files, r²SCAN's shifts differed on average from those of all-electron PySCF, whose whole core relaxes, by 0.04 eV for Co (5%; 2 molecules; 0.17 eV in the final-state part alone), 0.05 eV for C (1%; 10 molecules; 0.03 eV in the final-state part alone), 0.03 eV for O (2%; 8 molecules; 0.05 eV in the final-state part alone) and 0.34 eV for Ru (5%; 3 molecules; 0.07 eV in the final-state part alone). In tests on Al, Cu or Ru, a line moved by 0.02 eV on average and 0.07 at most with the holes twice as far apart, at the same coverage (6 holes, in PBEsol); by 0.01 eV on average and 0.02 at most with a finer k-mesh (6 holes, in PBEsol); by 0.04 eV on average and 0.14 at most with a cutoff of 600 eV and exact projectors (6 holes, in r²SCAN). At the top of a tall species the holes' distance moved one by 0.11 eV. No thicker slab of a metal was tested. No shift of a surface species from a free molecule was checked against measurements, and such a one also has the error of the face's vacuum level. The lines are for this coverage, and include the field of the species in the other cells. In three PBEsol tests outside metals, a quarter of the coverage moved a line by 0.14 to 0.37 eV, or 14 to 27% of the species' change to the vacuum level. A line also depends on its structure: bonds 0.02 Å shorter moved one molecule's Hf 4f by 0.22 eV.", "doubts_on_the_structure": ["The single point of the lowest product has a force of 0.16 eV/Å, where the run that made its structure had 0.02. That run had no spin, and the single point has moments."], "substrate": {"about": "Its own lines are of a hole in a supercell of 96 atoms of the bulk crystal, at the slab's calculated lattice. The scales' crystals have lattices of their own, so even a pure metal's line can differ a little from the one that sets its scale.", "binding_energy_eV": {"Ru 3d5/2": {"r²SCAN": 279.99, "RPBE": 280.0, "PBEsol": 279.99}}, "clean_face's_work_function_eV": {"r²SCAN": 5.05, "RPBE": 4.87, "PBEsol": 5.17}, "work_function_with_the_species_in_r²SCAN_eV": 4.78}, "lines": [{"line": "Co 2p3/2", "atom": "Co1", "which_is": "Co in C5H5Co, bonded to 5 C, and to 3 Ru of the surface", "atoms_like_it_with_itself": 1, "bond_lengths_ang": {"C": [2.07, 2.07, 2.08, 2.08, 2.08], "surface Ru": [2.37, 2.39, 2.39]}, "height_over_the_clean_face's_outermost_heavy_atom_ang": 1.7, "binding_energy_eV": {"r²SCAN": 778.43, "RPBE": 778.47, "PBEsol": 778.51}, "shifts": [{"from": "free CoCp(CO)2's Co bonded to 7 C", "eV": {"r²SCAN": -3.0, "RPBE": -2.99, "PBEsol": -2.75}, "initial-state_part_in_r²SCAN_eV": 0.41, "final-state_part_in_r²SCAN_eV": -3.41}], "in_r²SCAN": {"bader_charge_without_and_with_the_hole_e": [0.29, 0.19], "species'_gain_of_bader_electrons_with_the_hole": 1.06, "correction_for_the_hole's_images_already_included_eV": 0.0}}, {"line": "C 1s", "atom": "C2", "which_is": "C in CO, bonded to O, and to Ru of the surface", "atoms_like_it_with_itself": 2, "bond_lengths_ang": {"O": [1.15], "surface Ru": [1.87]}, "height_over_the_clean_face's_outermost_heavy_atom_ang": 2.0, "binding_energy_eV": {"r²SCAN": 285.61, "RPBE": 285.46, "PBEsol": 285.68}, "shifts": [{"from": "free CoCp(CO)2's C bonded to O and Co", "eV": {"r²SCAN": -2.17, "RPBE": -2.21, "PBEsol": -2.02}, "initial-state_part_in_r²SCAN_eV": 0.66, "final-state_part_in_r²SCAN_eV": -2.83}], "in_r²SCAN": {"bader_charge_without_and_with_the_hole_e": [0.88, 0.21], "species'_gain_of_bader_electrons_with_the_hole": 1.11, "correction_for_the_hole's_images_already_included_eV": 0.0}}, {"line": "O 1s", "atom": "O3", "which_is": "O in CO, bonded to C", "atoms_like_it_with_itself": 2, "bond_lengths_ang": {"C": [1.15]}, "height_over_the_clean_face's_outermost_heavy_atom_ang": 3.1, "binding_energy_eV": {"r²SCAN": 531.76, "RPBE": 531.73, "PBEsol": 531.81}, "shifts": [{"from": "free CoCp(CO)2's O bonded to C", "eV": {"r²SCAN": -2.21, "RPBE": -2.27, "PBEsol": -2.1}, "initial-state_part_in_r²SCAN_eV": 0.37, "final-state_part_in_r²SCAN_eV": -2.58}], "in_r²SCAN": {"bader_charge_without_and_with_the_hole_e": [-1.15, -0.73], "species'_gain_of_bader_electrons_with_the_hole": 0.99, "correction_for_the_hole's_images_already_included_eV": -0.01}}, {"line": "C 1s", "atom": "C4", "which_is": "C in C5H5Co, bonded to H, 2 C and Co", "atoms_like_it_with_itself": 5, "bond_lengths_ang": {"H": [1.08], "C": [1.42, 1.43], "Co": [2.08]}, "height_over_the_clean_face's_outermost_heavy_atom_ang": 3.4, "binding_energy_eV": {"r²SCAN": 284.08, "RPBE": 284.08, "PBEsol": 284.13}, "shifts": [{"from": "free CoCp(CO)2's C bonded to H, 2 C and Co", "eV": {"r²SCAN": -1.78, "RPBE": -1.86, "PBEsol": -1.71}, "initial-state_part_in_r²SCAN_eV": 0.55, "final-state_part_in_r²SCAN_eV": -2.33}], "in_r²SCAN": {"bader_charge_without_and_with_the_hole_e": [-0.13, -1.24], "species'_gain_of_bader_electrons_with_the_hole": 0.8, "correction_for_the_hole's_images_already_included_eV": -0.02}}, {"line": "Ru 3d5/2", "atom": "Ru5", "which_is": "surface Ru bonded to 9 Ru, and to Co of the species", "atoms_like_it_with_itself": 3, "bond_lengths_ang": {"Ru": "2.56 to 2.90", "species Co": [2.39]}, "height_over_the_clean_face's_outermost_heavy_atom_ang": 0.0, "binding_energy_eV": {"r²SCAN": 279.79, "RPBE": 279.79, "PBEsol": 279.81}, "shifts": [{"from": "the substrate's own line", "eV": {"r²SCAN": -0.2, "RPBE": -0.2, "PBEsol": -0.18}, "initial-state_part_in_r²SCAN_eV": -0.15, "final-state_part_in_r²SCAN_eV": -0.05}], "in_r²SCAN": {"bader_charge_without_and_with_the_hole_e": [-0.04, -0.34], "correction_for_the_hole's_images_already_included_eV": 0.0}}, {"line": "Ru 3d5/2", "atom": "Ru6", "which_is": "surface Ru bonded to 9 Ru, and to C of the species", "atoms_like_it_with_itself": 2, "bond_lengths_ang": {"Ru": "2.62 to 2.76", "species C": [1.86]}, "height_over_the_clean_face's_outermost_heavy_atom_ang": 0.1, "binding_energy_eV": {"r²SCAN": 279.94, "RPBE": 279.93, "PBEsol": 279.91}, "shifts": [{"from": "the substrate's own line", "eV": {"r²SCAN": -0.06, "RPBE": -0.07, "PBEsol": -0.09}, "initial-state_part_in_r²SCAN_eV": -0.22, "final-state_part_in_r²SCAN_eV": 0.16}], "in_r²SCAN": {"bader_charge_without_and_with_the_hole_e": [0.07, -0.23], "correction_for_the_hole's_images_already_included_eV": 0.0}}], "agreement_of_the_functionals": {"shifts_whose_sign_they_agree_on": 5, "shifts_whose_sign_they_disagree_on": 0, "other_shifts_within_0.1_eV_of_zero_in_one_or_more": 1, "their_mean_span": "0.13 eV, or 9% of the shifts' mean size"}, "clean_face's_top_atoms'_binding_energies_in_r²SCAN_eV": ["Ru bonded to 9 Ru, 0.0 Å deep: 279.65", "Ru bonded to 12 Ru, 2.0 Å deep: 280.16"], "structure": {"about": "In Å, with z along the outward normal. The atoms with lines are numbered, and the rest of the species and the slab's nearest atoms follow.", "cell_ang": [[10.788, 0.0, 0.0], [-5.394, 9.343, 0.0], [0.0, 0.0, 20.0]], "atoms": ["Co1 0.00 0.00 0.00", "C2 0.22 6.49 0.23", "O3 0.34 6.62 1.38", "C4 1.21 0.03 1.69", "Ru5 1.46 -0.80 -1.70", "Ru6 -1.34 3.90 -1.60", "C -1.02 0.61 1.71", "C -0.94 -0.81 1.67", "C 0.44 -1.17 1.66", "C 0.31 1.13 1.71", "H -1.92 1.20 1.71", "H -1.78 -1.49 1.64", "H 0.83 -2.17 1.62", "H 2.29 0.09 1.67", "H 0.58 2.18 1.73", "C -1.50 3.86 0.26", "O -1.59 3.84 1.41", "Ru 0.03 6.29 -1.62", "Ru -1.43 -0.81 -1.71", "Ru 0.03 1.67 -1.71", "Ru 1.36 -2.30 -3.78", "Ru 2.71 0.04 -3.78", "Ru 2.69 -3.06 -1.74", "Ru 4.03 -0.73 -1.74", "Ru 0.02 0.04 -3.77", "Ru -1.33 2.36 -3.81", "Ru -2.71 1.58 -1.75", "Ru -2.68 4.71 -3.81", "Ru -4.05 3.93 -1.74", "Ru 2.73 1.60 -1.74", "Ru 1.37 3.89 -1.74", "Ru 0.02 -3.10 -1.74", "Ru 0.02 4.70 -3.82", "Ru -4.00 -0.72 -1.74", "Ru -2.66 -3.07 -1.74"]}, "run_times": ["the ground state of a slab in VASP, in PBEsol and then RPBE and then r²SCAN (79 atoms): 2,829 s on 16 vCPUs (AMD EPYC).", "the ground state of a slab in VASP, in r²SCAN and then RPBE and then PBEsol (79 atoms): 2,021 s on 16 vCPUs (AMD EPYC).", "a core hole of a slab in VASP, in PBEsol and then RPBE and then r²SCAN, 6 runs (79 atoms): 2,620 to 4,472 s each on 16 vCPUs (AMD EPYC, Intel Xeon)."]}